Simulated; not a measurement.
{"formula": "VO(AsO4)", "space_group": "Pnma", "property": "Seebeck coefficient against doping and temperature", "of": {"carriers": "holes"}, "method": {"name": "Boltzmann equation at a constant relaxation time, on r²SCAN's bands with spin–orbit coupling", "program": "The DFT code and BoltzTraP2 26.3.1", "known_error": "In our only tests with gaps over 1 eV in r²SCAN, on three oxides and TiCoSb, whose gaps reach 2.2 eV, it fell short of all 14 measured coefficients, typically by a third."}, "notes": ["BoltzTraP2 interpolated the bands from 64 k-points that symmetry leaves distinct, and misses further points near the edges by about 2 meV.", "Each mass is that of one parabolic band with as many holes and the same conductivity or Seebeck coefficient.", "The values without an axis are for grains of all orientations side by side.", "While one sign of carrier conducts, the coefficient depends on how the relaxation time changes with energy, and not on its length. The second set of values has scattering in proportion to the density of states, which in doped crystals missed measurements by more, nearly always falling short, and sometimes had the wrong sign.", "Doping only moves the Fermi level in the static crystal's bands, which is crude at 10²¹ per cm³. Phonon drag and polarons are left out, and whether the crystal can be so doped or so heated isn't calculated.", "The remaining notes are on the crystal's structure and ground state.", "In our tests on thirteen oxides of pentavalent V, the gap in r²SCAN was from 13% narrower than the measured one to 30% wider, and more often wider."], "caution": "Some of these results are doubtful; see the notes after them.", "structure": {"cell": {"a": 7.812, "b": 6.337, "c": 7.328}, "sites": [["V", "4c", 0.1714, 0.25, 0.2364], ["As", "4c", 0.3805, 0.25, 0.6184], ["O", "4c", 0.0632, 0.25, 0.0027], ["O", "4c", 0.2016, 0.25, 0.4871], ["O", "4c", 0.3627, 0.25, 0.1696], ["O", "8d", 0.1207, 0.5401, 0.2572]], "relaxed_in": "r²SCAN", "starting_structure": "a calculated one from the Materials Cloud three-dimensional crystals database, as copied in the data set Massive Atomic Diversity"}, "values": {"net_doping_per_cm3": [1e+18, 1e+19, 1e+20, 1e+21], "seebeck_coefficient_microvolt_per_K": {"300 K": [724, 526, 328, 134], "600 K": [786, 587, 389, 192], "900 K": [816, 617, 419, 220]}, "seebeck_coefficient_with_scattering_by_density_of_states_microvolt_per_K": {"300 K": [702, 504, 307, 120], "600 K": [786, 588, 390, 200], "900 K": [823, 625, 426, 230]}, "seebeck_coefficient_by_axis_microvolt_per_K": {"a": {"300 K": [708, 510, 310, 100], "600 K": [736, 538, 338, 131], "900 K": [760, 562, 363, 160]}, "b": {"300 K": [729, 531, 332, 141], "600 K": [796, 598, 400, 204], "900 K": [824, 626, 427, 228]}, "c": {"300 K": [718, 520, 323, 136], "600 K": [774, 575, 377, 177], "900 K": [805, 606, 408, 209]}}, "conductivity_over_relaxation_time_1e18_per_ohm_m_s": {"300 K": [0.0073, 0.073, 0.72, 6.8], "600 K": [0.0064, 0.064, 0.64, 6.2], "900 K": [0.0059, 0.059, 0.59, 5.7]}, "conductivity_over_relaxation_time_by_axis_1e18_per_ohm_m_s": {"a": {"300 K": [0.0038, 0.038, 0.38, 3.3], "600 K": [0.0026, 0.026, 0.26, 2.2], "900 K": [0.0019, 0.018, 0.18, 1.6]}, "b": {"300 K": [0.016, 0.16, 1.6, 15], "600 K": [0.015, 0.15, 1.5, 15], "900 K": [0.014, 0.14, 1.4, 14]}, "c": {"300 K": [0.0023, 0.023, 0.22, 2.1], "600 K": [0.0019, 0.019, 0.19, 1.8], "900 K": [0.0016, 0.016, 0.16, 1.5]}}, "fermi_level_below_the_valence_band_top_eV": {"300 K": [-0.16, -0.1, -0.04, 0.04], "600 K": [-0.37, -0.25, -0.13, 0.01], "900 K": [-0.59, -0.41, -0.23, -0.03]}, "conductivity_mass_in_electron_masses": {"300 K": [3.9, 3.9, 3.9, 4.1], "600 K": [4.4, 4.4, 4.4, 4.6], "900 K": [4.8, 4.8, 4.8, 4.9]}, "seebeck_mass_in_electron_masses": {"300 K": [6.0, 6.0, 5.9, 5.2], "600 K": [4.8, 4.8, 4.8, 4.5], "900 K": [4.0, 4.0, 4.0, 3.8]}, "highest_power_factor_over_relaxation_time_1e10_W_per_m_K2_s": {"300 K": 13, "600 K": 23, "900 K": 28}, "doping_at_that_power_factor_per_cm3": {"300 K": 6e+20, "600 K": 1e+21, "900 K": 1e+21}, "seebeck_coefficient_at_that_power_factor_microvolt_per_K": {"300 K": 174, "600 K": 192, "900 K": 220}, "gap_of_these_bands_eV": 2.26}, "ground_state": {"method": "r²SCAN", "program": "dft", "energy_above_hull_meV_per_atom": 0, "magnetic_order": "none"}, "notes_on_the_results": {"notes": ["The bands have a gap of 2.26 eV, against a gap of 2.26 eV without spin–orbit coupling.", "Within 0.3 eV of their top, the valence bands have maxima at the zone-boundary point k = (0, 0, 0.5) (one valley, shared by 2 bands) and at the zone-boundary point k = (0.5, 0, 0) (one valley, 0.06 eV lower). Here k is in the reciprocal axes of the conventional cell. Valleys with a barrier of under 15 meV between them count as one.", "The highest power factor is sought among the dopings of 10¹⁷ to 10²¹ per cm³ that give the coefficient the carriers' own sign, and leave the Fermi level within 0.5 eV of the gap. At 600 and 900 K it is still rising at one of those limits."]}, "run_times": {"this_property": ["r²SCAN+SOC single point with band energies, 2 runs (28 atoms, 36 k-points): 32 s (bands at 30 k-points) and 53 s (bands at 62 k-points) on 16 vCPUs (AMD EPYC).", "BoltzTraP2, band interpolation and Boltzmann transport (28 atoms, 24 bands, 64 irreducible k-points): 5 s on 4 vCPUs (AMD EPYC).", "BoltzTraP2, band interpolation and search for valleys (28 atoms, 24 bands, 64 irreducible k-points): 2 s on 4 vCPUs (AMD EPYC).", "Together these used 23 vCPU-minutes."]}}